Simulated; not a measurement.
{"formula": "Ti3V3Ir2", "space_group": "Pmm2", "property": "plasma frequency and Fermi velocity", "method": {"name": "r²SCAN", "program": "The DFT code and BoltzTraP2 26.3.1", "known_error": "In our tests on 28 metals, its plasma frequencies missed the measured ones by 13% in the median and were mostly too high, most of all in the magnets Fe and FeSn, at 1.7 and 2.6 times the measured."}, "notes": ["BoltzTraP2 interpolated the bands from 1050 irreducible k-points. The sums over the Fermi surface are at 300 K, without spin–orbit coupling. The plasma frequency is Drude's, unscreened. All electrons are taken to have one mean free path λ, which isn't calculated. Correlations that make electrons heavier are left out.", "These are the figures of the magnetic order that is given, and can change much with that order."], "caution": "The crystal's structure or ground state is in some doubt; see the notes after the results.", "structure": {"cell": {"a": 4.822, "b": 4.934, "c": 4.868}, "sites": [["Ti", "1a", 0, 0, 0], ["Ti", "2h", 0.5, 0.2514, 0.2517], ["V", "1a", 0, 0, 0.5053], ["V", "2f", 0.2493, 0.5, 0.7531], ["Ir", "1b", 0, 0.5, 0.2552], ["Ir", "1c", 0.5, 0, 0.7485]], "relaxed_in": "r²SCAN", "starting_structure": "a calculated one from the Open Quantum Materials Database"}, "values": {"plasma_frequency_eV": 3.09, "rms_fermi_velocity_1e5_m_per_s": 2.8, "resistivity_times_mean_free_path_1e-16_ohm_m2": 15.8, "lowest_plasma_frequency_eV": 2.77, "highest_plasma_frequency_eV": 3.49, "resistivity_times_mean_free_path_along_best_axis_1e-16_ohm_m2": 12.9, "resistivity_times_mean_free_path_along_worst_axis_1e-16_ohm_m2": 20.0}, "ground_state": {"method": "r²SCAN", "program": "dft", "energy_above_hull_meV_per_atom": 61, "magnetic_order": "antiferromagnetic", "kind_of_order_is_decided_in_this_method": false}, "notes_on_the_results": {"notes": ["The plasma frequency is 3.49 eV along b, 2.95 along a and 2.77 along c, with a root mean square of 3.09. On their own k-mesh, these sums have 0.67 states per eV and atom at the Fermi level.", "The resistivity times λ is 12.9 × 10⁻¹⁶ Ω m² along b, 16.1 along a and 20.0 along c, with a harmonic mean of 15.8.", "The remaining notes are on the crystal's structure and ground state.", "The magnetic order is undecided, since the lowest states are too close to rank with confidence. DFT often gives a metal weak moments that the real one lacks, so this one's may not be real."]}, "run_times": {"this_property": ["r²SCAN single point with band energies, 9 runs (16 atoms, 392 k-points, spin-polarised): from 49 s (bands at 69 k-points) to 2.5 min (bands at 350 k-points) on 16 vCPUs (AMD EPYC), summing to 18 min.", "BoltzTraP2, band interpolation and Boltzmann transport, 4 runs (16 atoms): from 4 s (24 bands, 69 irreducible k-points) to 10 s (26 bands, 1,050 irreducible k-points) on 4 vCPUs (AMD EPYC), summing to 24 s.", "Together these used 4.8 vCPU-hours."]}}